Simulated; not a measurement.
{"formula": "Ta3Pt5", "space_group": "P4/mmm", "property": "relaxed structure and formation energy", "method": {"name": "r²SCAN", "program": "dft", "known_error": "On alloys and other crystals with few anions or none in our tests, it missed measured formation enthalpies by 0.05 eV per atom and volumes by 1.5% on average. Its competing phases and elements may have used any of our builds. Put on one zero, their energies agreed within 0.13 meV per atom in nine of ten, but about one magnetic run in fifty ended in another state."}, "notes": ["A learned potential took the relaxation's first steps, and DFT finished it. No distortion of lower symmetry was looked for, except any that an order of spins or orbitals brings, so the crystal may be unstable against one.", "The values with spin–orbit coupling rest on a further run, with no atom moved. All the others leave it out.", "The hull is built from a list of measured and predicted phases of these elements, in the same method. Most of those were relaxed by a learned potential and then loosely by DFT, which in a few left the potential's cell as it was.", "In our tests the cohesive energies of 22 transition metals missed by 0.4 eV per atom on average, and a compound carries its elements' errors in proportion.", "The states at the Fermi level are averaged over about 0.1 eV.", "A label such as Ta1 counts that element's sites, in the structure's order.", "The formation energy is relative to bcc Ta and fcc Pt.", "Our list of phases has no other structure of this formula, so none was compared."], "values": {"formation_energy_eV_per_atom": -0.721, "energy_above_hull_meV_per_atom": 64, "cohesive_energy_eV_per_atom": 7.26, "band_gap_eV": 0.0, "states_at_fermi_level_per_eV_per_atom": 0.6, "unenhanced_sommerfeld_coefficient_mJ_per_K2_per_mol_of_atoms": 1.41, "density_g_per_cm3": 19.25, "volume_Å3_per_atom": 16.38, "magnetic_order": "none", "formation_energy_with_spin_orbit_eV_per_atom": -0.712, "band_gap_with_spin_orbit_eV": 0.0, "states_at_fermi_level_with_spin_orbit_per_eV_per_atom": 0.53, "dimensions_of_bonding": 3, "is_polar": false, "nearest_neighbours_Å": {"Ta–Pt": 2.7, "Pt–Pt": 2.75}, "neighbours": {"Ta1": "10 Pt (8 at 2.77 and 2 at 2.88 Å) and 4 Ta at 3.41 Å", "Ta2": "9 Pt (4 at 2.70, 1 at 2.73 and 4 at 2.86 Å) and 5 Ta (1 at 3.08 and 4 at 3.41 Å)", "Pt1": "6 Pt (2 at 2.76 and 4 at 3.41 Å) and 8 Ta at 2.86 Å", "Pt2": "5 Ta (4 at 2.70 and 1 at 2.88 Å) and 5 Pt (1 at 2.76 and 4 at 2.84 Å)", "Pt3": "5 Ta (1 at 2.73 and 4 at 2.77 Å) and 5 Pt (1 at 2.75 and 4 at 2.84 Å)"}, "lowest_mixture_of_other_formulas": [{"formula": "TaPt2", "space_group": "Cmcm", "share_of_atoms": 0.75, "formation_energy_eV_per_atom": -0.817, "structure_is_from": "the Materials Project"}, {"formula": "TaPt", "space_group": "P4/mmm", "share_of_atoms": 0.25, "formation_energy_eV_per_atom": -0.69, "structure_is_by_analogy": true}], "energy_above_that_mixture_meV_per_atom": 64}, "structure": {"cell": {"a": 3.405, "c": 11.296}, "sites": [["Ta", "1a", 0, 0, 0], ["Ta", "2h", 0.5, 0.5, 0.3636], ["Pt", "1b", 0, 0, 0.5], ["Pt", "2g", 0, 0, 0.2553], ["Pt", "2h", 0.5, 0.5, 0.1216]], "relaxed_in": "r²SCAN", "before_relaxation": {"source": "a calculated one from the Alexandria database", "space_group": "P4/mmm", "cell": {"a": 3.426, "c": 11.373}, "sites": [["Ta", "1a", 0, 0, 0], ["Ta", "2h", 0.5, 0.5, 0.3642], ["Pt", "1b", 0, 0, 0.5], ["Pt", "2g", 0, 0, 0.2549], ["Pt", "2h", 0.5, 0.5, 0.1214]]}}, "notes_on_the_results": {"notes": ["No lower state came from starting with parallel or opposed spins. The first, coarse run had moments, which died in the relaxation."]}, "run_times": {"relaxation_and_ground_state": ["The learned potential PET-MAD, first guess at the structure, which DFT may not use (8 atoms): 13 s on 4 vCPUs (AMD EPYC).", "r²SCAN single point, 10 runs: from 9 s (8 atoms, 64 k-points, spin-polarised) to 33 s (16 atoms, 128 k-points, spin-polarised, light settings) on 4 vCPUs (AMD EPYC), summing to 3.1 min.", "r²SCAN single point (16 atoms, 128 k-points, spin-polarised, light settings): 11 s on 16 vCPUs (AMD EPYC).", "r²SCAN relaxation, 3 runs (8 atoms): from 9 s (600 k-points, 4 steps) to 13 s (288 k-points, spin-polarised, 5 steps) on 16 vCPUs (AMD EPYC), summing to 35 s.", "r²SCAN single point with band energies (8 atoms, 324 k-points, bands at 175 k-points): 16 s on 4 vCPUs (AMD EPYC).", "r²SCAN single point with density of states (8 atoms, 144 k-points, 1,152-point k-mesh for the density of states): 17 s on 4 vCPUs (AMD EPYC).", "r²SCAN+SOC single point with density of states (8 atoms, 144 k-points, 1,152-point k-mesh for the density of states): 17 s on 16 vCPUs (AMD EPYC).", "Together these used 32 vCPU-minutes."]}}